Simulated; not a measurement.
{"formula": "VPd12Te3", "space_group": "P4/mmm", "property": "magnetic ground state among collinear orders", "method": {"name": "r²SCAN", "program": "dft", "known_error": "On metals of V to Ni other than oxides and halides in our tests, it told rightly whether a magnet has a net moment or is an antiferromagnet in 82 of 96, made strong magnets' net moments 14% too large on average, and gave moments to 13 of 22 that have no magnetic order. Its competing phases and elements may have used any of our builds. Put on one zero, their energies agreed within 0.13 meV per atom in nine of ten, but about one magnetic run in fifty ended in another state."}, "notes": ["The moments are spins alone, and a site's is that within a sphere whose radius is about 0.4 of its atom's shortest bond.", "The values with spin–orbit coupling rest on a further run, with no atom moved and the spins started along c. All the others leave it out.", "Plain r²SCAN's moments in the antiferromagnetic metals that we tested were about right where the measured ones are large, but 1 to 2 μB too high where those are about 2 μB or less. Plain r²SCAN also gives moments, small or large, to many metals that have no magnetic order."], "caution": "Some of these results are doubtful; see the notes after them.", "values": {"magnetic_order": "antiferromagnetic", "kind_of_order_is_decided_in_this_method": true, "net_moment_μB_per_formula_unit": 0.0, "site_moments_μB": {"V": [1.68, -1.68]}, "with_spin_orbit": {"sizes_of_spin_moments_μB": {"V": 1.69}}, "without_it_on_the_same_k_points": {"sizes_of_spin_moments_μB": {"V": 1.69}}, "list_of_orders": [{"order": "the ground state's order (spins opposed in all of the V–V pairs at 3.98 Å and all at 16.46 Å)", "energy_meV_per_magnetic_atom": -27}, {"order": "spins opposed in all of the V–V pairs at 3.98 Å and none at 16.46 Å", "energy_meV_per_magnetic_atom": -26}, {"order": "parallel spins", "energy_meV_per_magnetic_atom": 0}, {"order": "spins opposed in none of the V–V pairs at 3.98 Å and all at 16.46 Å", "energy_meV_per_magnetic_atom": 3.9}]}, "structure": {"cell": {"a": 3.982, "c": 16.458}, "sites": [["V", "1a", 0, 0, 0], ["Pd", "1c", 0.5, 0.5, 0], ["Pd", "1d", 0.5, 0.5, 0.5], ["Pd", "2h", 0.5, 0.5, 0.2353], ["Pd", "4i", 0, 0.5, 0.1119], ["Pd", "4i", 0, 0.5, 0.3686], ["Te", "1b", 0, 0, 0.5], ["Te", "2g", 0, 0, 0.25]], "relaxed_in": "r²SCAN", "starting_structure": "a calculated one from the Alexandria database"}, "ground_state": {"method": "r²SCAN", "program": "dft", "energy_above_hull_meV_per_atom": 93}, "notes_on_the_results": {"notes": ["By their coarse meshes of k-points, the list's energies can be several meV off.", "Spins are opposed in all of the V–V pairs at 3.98 Å and in none at 5.63 Å. The spins form alternating (111) layers, 2.8 Å apart.", "This is the lowest state found from seven collinear starts. The list's distances and energies, per V, are from rougher runs with fewer k-points, on the structure relaxed from parallel spins. With the full k-points, and relaxed only where that promised a gain, this state lies 28 meV per V below parallel spins. Relaxing this order promised next to no gain, so its structure is the one to which the parallel start relaxed. The list leaves out further states, from +13.1 up."]}}